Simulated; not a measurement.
{"property": "hyperfine couplings of a paramagnetic defect, as ESR and ENDOR would see them", "host": "α-quartz SiO₂", "formula": "SiO2", "defect": "C on a site of Si next to an interstitial K", "symbol": "C_Si–K_i", "charge": 0, "spin_S": "1/2", "method": "Every coupling is calculated by DFT, and not measured, in the plane-wave PAW program VASP 6.6.1 (a patched build), with the tensors as in Szász, Hornos, Marsman and Gali (Phys. Rev. B 88, 075202). Each is under its method's name: the screened hybrid HSE06; DD-PBE0, an unscreened hybrid with a share of 1/ε∞ = 0.417 of exact exchange (with ε∞ from r²SCAN in our DFT code); the meta-GGA r²SCAN; or the GGA PBEsol. With less exact exchange a trapped carrier tends to spread further. The cell has 144 sites, on r²SCAN's lattice from our DFT code, with the Γ point alone, a cutoff of 400 eV and the PAW files C, K_sv, O and Si_GW. The starting structure and the spin came from an earlier search over sites, shapes and spins, in r²SCAN and HSE06 in our DFT code. HSE06 relaxed it at that spin, aiming at forces under 0.05 eV/Å. Each method was then made self-consistent at that one structure and spin, from HSE06's orbitals. The contact term includes VASP's perturbative term for the core's polarisation at C and O, which VASP finds with a GGA's potential in every method. It leaves out the frozen core's polarisation at K and Si. The calculation is scalar-relativistic, with no spin–orbit coupling, and so has no g shift and no orbital term. It has no vibrations either. Nuclear spins, moments and abundances are from EasySpin's table, after Stone (IAEA INDC(NDS)-0658 and 0650).", "lab_check": "For nuclei other than transition-metal guests' own, the method passed its check against 73 measured couplings of 45 centres: HSE06's median error in a coupling's size was 7%, with 65 within 30%. DD-PBE0's was 7%, r²SCAN's 10% and PBEsol's 19%. HSE06's median error in 16 measured quadrupole couplings' sizes was 8%, and 58 of 71 centres had the point group of their source's model. Signs weren't checked, and many of the measured values were read from abstracts or from others' tables. Another 8 measured centres have no finished calculation.", "known_error": "In tests in HSE06 on a few centres, the largest coupling of the atom with the most spin changed by up to 7% in a cell twice as large (5 centres, in SiC, AlN, Si₃N₄ and HfO₂), by up to 3% with a higher cutoff and finer grids (9 centres), and by under 1% when relaxed further (10). In the first two of those tests, weaker couplings changed by up to 11% and 6%. All of those were at the Γ point. For five more centres in smaller cells of InGaZnO₄, In₂O₃ and ZnO, three of them at a mean-value point, the higher cutoff and finer grids changed none by over 4%. In narrower gaps the spin reaches further, and the errors are larger: for Se⁺ in Si, in PBEsol, 512 sites on a mesh changed the nearest Si's coupling by about 20%, and a weaker one by over a factor of two. Each PAW file was tested on a few small radicals or free ions, against all-electron X2C in PySCF in the same functional, with the coupling's operator by our own code. Each isotope below has VASP's error in a for the worst test with s-like spin, and for the worst with pure p or d spin, whose a comes from polarisation alone, where there was such a test. Those errors are percentages of the all-electron HSE06 value, and a positive one lies on the side away from zero. With p or d spin, much of r²SCAN's and PBEsol's difference from HSE06 in a is this error in the core's treatment, so b and the atoms' spins compare the functionals more fairly. The field gradients weren't tested in that way. Quadrupole couplings of B, Zn, Ga, Ge and In may be somewhat off. Searching 61 defects again, with three times the random moves, found a lower state at 7 of their 183 stable charges (4%).", "definitions": "Couplings are for H = S·A·I, with the state's whole spin S, and include the sign of the isotope's magnetic moment. The isotropic part a is the contact term. The axial part b is half of the dipolar principal value of largest size, so an axial tensor has a + 2b along its axis and a − b across it. At g = 2, 28.0 MHz splits a line by 1 mT. Vzz is the electric field gradient's principal value of largest size, and η is |Vxx − Vyy|/|Vzz|. In the methods other than HSE06, b and Vzz are from the principal values whose axes lie nearest to HSE06's. An atom's spin is the net spin, in electrons, of all the space that is nearer to it than to any other atom, so a vacancy's is shared among its neighbours. The parts by angular momentum are those within its PAW sphere, which misses much of a diffuse orbital and can take in some of a neighbour's. Places are in Å from the defect's middle. They and the axes are in the Cartesian frame of the primitive cell below. A small v is a vacancy.", "structure_in_HSE06": {"in_words": "One K lies between the sites, with 7 O at 2.35 to 2.80 Å and 1 C at 3.04 Å. One C lies between the sites, with 3 O at 1.31 to 1.38 Å and 1 K at 3.04 Å. A 4-fold site of Si is empty, 1.93 Å from the K and 1.24 Å from the C. Those two atoms are 3.04 Å apart.", "atoms_as_element_x_y_z_spin": ["K -1.53 0.14 0.59 0.00", "C 1.24 -0.37 -0.56 0.67", "O 1.80 0.73 -0.99 0.09", "O 0.04 -0.66 -1.16 0.09", "O 1.19 -0.47 0.82 0.09", "O -0.36 2.15 0.29 0.00"]}, "spin_on_all_atoms_by_element": {"HSE06": {"C": 0.67, "K": 0.0, "O": 0.3, "Si": 0.03}, "DD-PBE0": {"C": 0.69, "K": 0.0, "O": 0.29, "Si": 0.02}, "r²SCAN": {"C": 0.67, "K": 0.0, "O": 0.3, "Si": 0.03}, "PBEsol": {"C": 0.62, "K": 0.01, "O": 0.34, "Si": 0.03}}, "isotopes": {"¹³C": {"I": "1/2", "γ/2π_MHz/T": 10.708, "natural_abundance_percent": 1.07, "tests_on_radicals": {"with s-like spin": {"all_electron_a_in_HSE06_MHz": 288, "VASP's_error_percent": {"HSE06": 1, "r²SCAN": 9, "PBEsol": 5}}, "with pure p spin": {"all_electron_a_in_HSE06_MHz": 83.2, "VASP's_error_percent": {"HSE06": 5, "r²SCAN": 40, "PBEsol": 19}}, "VASP's_error_in_b_in_HSE06_percent": 3}}, "³⁹K": {"I": "3/2", "γ/2π_MHz/T": 1.989, "Q_barn": 0.0585, "natural_abundance_percent": 93.2581, "tests_on_radicals": {"with s-like spin": {"all_electron_a_in_HSE06_MHz": 217, "VASP's_error_percent": {"HSE06": -9, "r²SCAN": -9, "PBEsol": -7}}}}, "¹⁷O": {"I": "5/2", "γ/2π_MHz/T": -5.774, "Q_barn": -0.0256, "natural_abundance_percent": 0.038, "tests_on_radicals": {"with s-like spin": {"all_electron_a_in_HSE06_MHz": -275, "VASP's_error_percent": {"HSE06": 3, "r²SCAN": 15, "PBEsol": 6}}, "with pure p spin": {"all_electron_a_in_HSE06_MHz": -58.8, "VASP's_error_percent": {"HSE06": 5, "r²SCAN": 69, "PBEsol": 19}}, "VASP's_error_in_b_in_HSE06_percent": 2}}, "²⁹Si": {"I": "1/2", "γ/2π_MHz/T": -8.465, "natural_abundance_percent": 4.6832, "tests_on_radicals": {"with s-like spin": {"all_electron_a_in_HSE06_MHz": -416, "VASP's_error_percent": {"HSE06": 1, "r²SCAN": -5, "PBEsol": 2}}, "with pure p spin": {"all_electron_a_in_HSE06_MHz": -145, "VASP's_error_percent": {"HSE06": 3, "r²SCAN": -15, "PBEsol": 8}}, "VASP's_error_in_b_in_HSE06_percent": -1}}}, "about_the_shells": "No symmetry was imposed on the runs. The approximate point group has those of the crystal's operations that keep the nearby atoms within 0.07 Å (0.2 Å in a flexible network, if its bonds match), and the main spins and their couplings within 15%, in HSE06 or on a mesh if one was run. Spins and tensors are averaged over it, since the supercell and its k-point often have less symmetry than the defect. Where they split like nuclei by more than that, the group found is too low. A shell is the nuclei of one element that lie about as far from the defect's middle and whose principal values match within about 5% of the largest, by symmetry or by chance. Its values are their mean, and its place, neighbours and axis are those of one of them. Only the defect's own atoms, those with the most spin and the most strongly coupled are given, and none that lies nearly as close to the defect's image in the next cell. The values are for one frozen structure, whose spin can be gathered on fewer atoms than ESR finds. A real centre that hops or tunnels between like distortions shows their average, and one on another of the host's sites may differ.", "approximate_point_group": "C1", "shells": [{"nucleus": "¹³C", "count": 1, "role": "the defect's own and the one with the most spin in HSE06", "place_Å": "1.24 -0.37 -0.56", "neighbours": "3 O at 1.31 to 1.38 Å and 1 K at 3.04 Å", "spin_on_each_atom": {"HSE06": 0.667, "DD-PBE0": 0.687, "r²SCAN": 0.671, "PBEsol": 0.624}, "spin_in_its_sphere_in_HSE06": {"s": 0.073, "p": 0.342}, "isotropic_a_MHz": {"HSE06": 479, "DD-PBE0": 501, "r²SCAN": 529, "PBEsol": 428}, "core's_part_of_a_in_HSE06_MHz": -70.3, "axial_b_MHz": {"HSE06": 69.9, "DD-PBE0": 72.2, "r²SCAN": 72.0, "PBEsol": 63.4}, "principal_values_in_HSE06_MHz": [619, 409, 409], "axis_of_b_in_HSE06": "-0.62 0.72 0.29"}, {"nucleus": "³⁹K", "count": 1, "role": "the defect's own", "place_Å": "-1.53 0.14 0.59", "from_the_nearest_atom_with_the_most_spin_Å": 3.04, "neighbours": "7 O at 2.35 to 2.80 Å and 1 C at 3.04 Å", "spin_on_each_atom": {"HSE06": 0.003, "DD-PBE0": 0.003, "r²SCAN": 0.004, "PBEsol": 0.005}, "spin_in_its_sphere_in_HSE06": {"s": 0.001}, "isotropic_a_MHz": {"HSE06": 3.41, "DD-PBE0": 2.87, "r²SCAN": 3.96, "PBEsol": 4.86}, "axial_b_MHz": {"HSE06": 0.24, "DD-PBE0": 0.22, "r²SCAN": 0.23, "PBEsol": 0.28}, "principal_values_in_HSE06_MHz": [3.88, 3.19, 3.15], "axis_of_b_in_HSE06": "0.77 -0.33 -0.54", "quadrupole_coupling_eQVzz/h_MHz": {"HSE06": -5.88, "DD-PBE0": -5.92, "r²SCAN": -5.89, "PBEsol": -5.6}, "η_in_HSE06": 0.36}, {"nucleus": "¹⁷O", "count": 1, "place_Å": "1.80 0.73 -0.99", "from_the_nearest_atom_with_the_most_spin_Å": 1.31, "neighbours": "1 C at 1.31 Å and 1 Si at 1.62 Å", "spin_on_each_atom": {"HSE06": 0.09, "DD-PBE0": 0.086, "r²SCAN": 0.085, "PBEsol": 0.099}, "spin_in_its_sphere_in_HSE06": {"s": 0.008, "p": 0.059}, "isotropic_a_MHz": {"HSE06": -73.9, "DD-PBE0": -73.8, "r²SCAN": -81.9, "PBEsol": -72.7}, "core's_part_of_a_in_HSE06_MHz": 9.88, "axial_b_MHz": {"HSE06": -15.5, "DD-PBE0": -15.2, "r²SCAN": -15.1, "PBEsol": -15.7}, "principal_values_in_HSE06_MHz": [-105, -58.8, -58.0], "axis_of_b_in_HSE06": "-0.56 0.74 0.37", "quadrupole_coupling_eQVzz/h_MHz": {"HSE06": -10.0, "DD-PBE0": -10.2, "r²SCAN": -9.89, "PBEsol": -9.47}, "η_in_HSE06": 0.16}, {"nucleus": "²⁹Si", "count": 1, "place_Å": "1.81 2.17 -1.73", "from_the_nearest_atom_with_the_most_spin_Å": 2.86, "neighbours": "4 O at 1.60 to 1.62 Å", "spin_on_each_atom": {"HSE06": 0.017, "DD-PBE0": 0.015, "r²SCAN": 0.017, "PBEsol": 0.02}, "spin_in_its_sphere_in_HSE06": {"s": 0.004, "p": 0.007, "d": 0.004}, "isotropic_a_MHz": {"HSE06": -40.6, "DD-PBE0": -36.6, "r²SCAN": -43.7, "PBEsol": -48.6}, "axial_b_MHz": {"HSE06": -3.22, "DD-PBE0": -3.09, "r²SCAN": -3.3, "PBEsol": -3.43}, "principal_values_in_HSE06_MHz": [-47.1, -37.5, -37.3], "axis_of_b_in_HSE06": "-0.42 -0.58 0.70"}, {"nucleus": "¹⁷O", "count": 1, "place_Å": "0.04 -0.66 -1.16", "from_the_nearest_atom_with_the_most_spin_Å": 1.37, "neighbours": "1 C at 1.37 Å, 1 Si at 1.64 Å and 1 K at 2.48 Å", "spin_on_each_atom": {"HSE06": 0.085, "DD-PBE0": 0.082, "r²SCAN": 0.085, "PBEsol": 0.09}, "spin_in_its_sphere_in_HSE06": {"s": 0.002, "p": 0.061}, "isotropic_a_MHz": {"HSE06": -12.5, "DD-PBE0": -13.7, "r²SCAN": -20.2, "PBEsol": -10.3}, "core's_part_of_a_in_HSE06_MHz": 11.8, "axial_b_MHz": {"HSE06": -16.3, "DD-PBE0": -16.3, "r²SCAN": -16.6, "PBEsol": -15.9}, "principal_values_in_HSE06_MHz": [-45.1, 4.01, 3.49], "axis_of_b_in_HSE06": "0.84 -0.53 -0.07", "quadrupole_coupling_eQVzz/h_MHz": {"HSE06": -9.22, "DD-PBE0": -9.37, "r²SCAN": -9.1, "PBEsol": -8.77}, "η_in_HSE06": 0.39}, {"nucleus": "¹⁷O", "count": 1, "place_Å": "1.19 -0.47 0.82", "from_the_nearest_atom_with_the_most_spin_Å": 1.38, "neighbours": "1 C at 1.38 Å, 1 Si at 1.64 Å and 1 K at 2.80 Å", "spin_on_each_atom": {"HSE06": 0.087, "DD-PBE0": 0.084, "r²SCAN": 0.086, "PBEsol": 0.092}, "spin_in_its_sphere_in_HSE06": {"s": 0.001, "p": 0.063}, "isotropic_a_MHz": {"HSE06": -9.77, "DD-PBE0": -10.7, "r²SCAN": -17.8, "PBEsol": -7.76}, "core's_part_of_a_in_HSE06_MHz": 12.2, "axial_b_MHz": {"HSE06": -16.8, "DD-PBE0": -16.8, "r²SCAN": -17.0, "PBEsol": -16.4}, "principal_values_in_HSE06_MHz": [-43.3, 7.2, 6.83], "axis_of_b_in_HSE06": "-0.56 0.53 0.64", "quadrupole_coupling_eQVzz/h_MHz": {"HSE06": -9.18, "DD-PBE0": -9.35, "r²SCAN": -9.07, "PBEsol": -8.73}, "η_in_HSE06": 0.46}, {"nucleus": "²⁹Si", "count": 1, "place_Å": "1.69 -1.77 1.68", "from_the_nearest_atom_with_the_most_spin_Å": 2.67, "neighbours": "4 O at 1.60 to 1.64 Å", "spin_on_each_atom": {"HSE06": 0.004, "DD-PBE0": 0.003, "r²SCAN": 0.004, "PBEsol": 0.005}, "spin_in_its_sphere_in_HSE06": {"s": 0.001, "p": 0.002, "d": 0.001}, "isotropic_a_MHz": {"HSE06": -13.9, "DD-PBE0": -12.6, "r²SCAN": -13.4, "PBEsol": -15.9}, "axial_b_MHz": {"HSE06": -1.86, "DD-PBE0": -1.79, "r²SCAN": -1.86, "PBEsol": -2.01}, "principal_values_in_HSE06_MHz": [-17.6, -12.1, -12.0], "axis_of_b_in_HSE06": "0.03 -0.49 0.87"}, {"nucleus": "²⁹Si", "count": 1, "place_Å": "-0.48 -2.00 -1.95", "from_the_nearest_atom_with_the_most_spin_Å": 2.74, "neighbours": "4 O at 1.59 to 1.64 Å", "spin_on_each_atom": {"HSE06": 0.004, "DD-PBE0": 0.003, "r²SCAN": 0.004, "PBEsol": 0.005}, "spin_in_its_sphere_in_HSE06": {"s": 0.001, "p": 0.002, "d": 0.001}, "isotropic_a_MHz": {"HSE06": -10.8, "DD-PBE0": -9.61, "r²SCAN": -10.6, "PBEsol": -12.7}, "axial_b_MHz": {"HSE06": -1.67, "DD-PBE0": -1.6, "r²SCAN": -1.67, "PBEsol": -1.8}, "principal_values_in_HSE06_MHz": [-14.1, -9.19, -9.09], "axis_of_b_in_HSE06": "0.78 0.50 0.37"}], "agreement_between_methods": {"about": "Each is against HSE06. The overlap is 1 − Σ|s − s′|/Σ(|s| + |s′|) over all atoms, and is 1 where their spins are the same. The counts and the mean are over the shells above that have a principal value of 5 MHz or more in HSE06, and the mean is of the changes' sizes, in the principal value whose axis lies nearest to that of HSE06's largest.", "DD-PBE0": {"overlap_of_the_atoms'_spins": 0.98, "shells_with_the_same_sign_of_a": "7 of 7", "same_strongest_shell": true, "mean_change_in_the_largest_principal_value_percent": 5}, "r²SCAN": {"overlap_of_the_atoms'_spins": 0.99, "shells_with_the_same_sign_of_a": "7 of 7", "same_strongest_shell": true, "mean_change_in_the_largest_principal_value_percent": 9}, "PBEsol": {"overlap_of_the_atoms'_spins": 0.96, "shells_with_the_same_sign_of_a": "7 of 7", "same_strongest_shell": true, "mean_change_in_the_largest_principal_value_percent": 10}}, "host_crystal": {"space_group": "P3_221", "primitive_cell_Å": ["4.9192 0.0000 0.0000", "-2.4596 4.2602 0.0000", "0.0000 0.0000 5.4160"], "supercell_matrix": [[-2, 1, 0], [-2, -3, 0], [2, 1, 2]], "nearest_image_Å": 13}, "run_times": ["a rough start in PBEsol or PBEsol+U, an HSE06 relaxation, and the couplings in HSE06 and then in the three other methods, in VASP (145 atoms): 5,398 s on 16 vCPUs (AMD EPYC)."]}